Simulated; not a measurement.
{"film": "Cu", "face": "Cu(111)", "precursor": "[CuCl]3", "co_reactants": ["H2O"], "about": "A calculated cycle of thermal atomic layer deposition (ALD), in growth on one face of the film itself, so it says nothing of nucleation on another material. Its values are calculated, and use a measurement only where they say so. The precursor and the process may never have been tried, and volatility wasn't calculated. * marks an adsorbed species, (g) a gas and (s) a solid. Formulas show which atoms are joined, and no multiple bonds.", "caveat": "In rev-vdW-DF2's tests of this slab with Cl, CO and an adatom, a finer k-mesh than the energies' moved an energy of adsorption by up to 0.02 eV (1.4%), a wider cell (where the site was the same) by 0.03 eV (2.2%), and more held layers by 0.04 eV (3.0%), where the percentages are of those energies' mean size.", "series": ["Thermal ALD on Cu(111) with H2O, in which the metal's precursor changes", "Thermal ALD on Cu(111) from [CuCl]3, in which the co-reactant changes", "Thermal ALD from [CuCl]3 and H2O, in which the film or its face changes"], "conditions": "[CuCl]3 at 10 Pa for 2 s, then H2O at 100 Pa for 10 s, each followed by 5 s in vacuum. Single CuCl units are in equilibrium with larger molecules, which are taken to land as such units with no barrier.", "method": {"slab": "The slab was cut from the crystal at rev-vdW-DF2's lattice (a = 3.608 Å), and is 6.2 Å thick, with its lowest 50% of atoms held.", "dft": "Plane-wave PAW DFT in our DFT code. Each adsorbed fragment and each step was calculated alone on a slab about 11 to 14 Å wide. Learned potentials proposed poses and paths, and rev-vdW-DF2 gave the structures and the adsorbates' harmonic vibrations. r²SCAN+rVV10, optB88-vdW and RPBE are single points on those. optB88-vdW is close kin to rev-vdW-DF2, so their agreement shows little. RPBE has no dispersion, and can leave a molecule unbound on those structures, which acts as a false barrier to its landing, so its kinetics means little for bulky precursors.", "network": "The steps were listed by rule: the loss of each ligand, the scissions of small fragments, chosen transfers of H and of ligands, and the ways to volatile products. A step outside that list may be faster. A metal complex or silane that any of our cycles doses is taken only in the pose in which it lands, even where a step makes it on the face. Some have a form that is lower by 0.2 to about 2 eV, so such a step can be far too slow.", "rates": "Harmonic transition-state theory, on the adsorbates' own modes less a saddle's lowest, with those under 50 cm⁻¹ raised to that, and ideal gases with their full entropy. There's no tunnelling, and equivalent paths count once. Diffusion and a molecule's landing in its adsorbed state are assumed to have no barrier. An atom joins or leaves a solid, with no barrier, as a bare adatom. On a flat face a lone one usually lies well above the solid, so the last ligand may leave more easily at a real step or island. A metal atom can also do so with one of the face's O, as at a kink, and in a further run with one halogen. Either can give etching, which may or may not be real. Where DFT's layers of a compound film's own elements, or of Al or Zn, gather into islands, atoms also pass straight between those and the solids, which can speed etching as well as growth, though a step's values are a lone adatom's. Other atoms first have to leave theirs.", "simulation": "Our own mean-field rate equations, with 15 sites a nm² and nothing fitted to measurements, ran from the clean face for up to 100 cycles. Residues can go on building up for thousands, so even a growth that isn't marked as still changing may later fall, or stop. By-products never return, one with a metal, Si or B but no C or H leaves no faster than its vapour pressure in that functional allows (where it isn't also a reactant, and the calculated solids and 100 Pa of O2 can make it up; RPBE's is often many powers of ten above the others', and can give false etching), and the face keeps its structure. In a cycle, residues stay on top and block the face, and a solid that their chemical potentials favour is only noted. The precursor was also run by itself, on the steps that all its cycles on this face share, and once more with its metal's carbides, nitrides, oxides and phosphides free to grow and one atomic layer of the film within reach. Any carbon of its own can also become graphite, with no barrier, in a third such run, and in no other. In those three its own O, and its N except on a nitride, are crowded as its other fragments are. No other solid has a surface of its own, so the model can miss the growth of an oxide that ends a real window. The cycles ended sooner only where they repeated exactly, or were very slow to integrate. Any others are marked as still changing if their deposit varied by over 5% plus 0.005 atoms a nm² in the last 30, unless they swing. A swing's mean can depend on the time steps. Bare foreign adatoms that are under 1e-20 a site name no solid, unless the face also holds islands of them, or bare carbon chains.", "crowding": "A fragment's binding weakens as in DFT's layers of it, or of one with the same two or more atoms other than H, and steeply beyond the densest, which a small cell can make too sharp for a large ligand. Any other, and NH3, is raised by the layer's spreading pressure times its van der Waals footprint, and if it's volatile by at most its binding. Any attraction in DFT's layers is left out, unless single atoms gather into islands. A gas with a calculated vapour pressure counts as volatile above 1e-4 Pa, a sharp switch that can itself start or stop the growth. Only this cycle's own layers lend their curves, so another cycle on this face may crowd the same fragment differently. A molecule that may lie on top of the layer takes almost no room, so one that evaporates slowly can pile up past a layer. A metal complex's saddle is raised as its reactants are, and any other by the mean of its two sides. There are no hydrogen bonds between unlike species, so NH3 and H2O are hindered too much. In 5678 of our rev-vdW-DF2 calculations of a fragment or a saddle in a layer of another, made after this rule was chosen, the mean rise was 0.52 eV, and 0.80 eV by this rule, whose mean error was 0.50 eV (77% of the rises' mean size). 40% of those layers were of O, CO, Cl or F, and 75% on pure metals. A full layer can jam, since a step's products need their whole size in it, which can give a false lack of growth. Growth can be very sensitive to those sizes: making one residue 7% smaller cut one cycle's a hundredfold, and giving fragments that differ only in H their own sizes, in place of one, moved some onsets by over 200 K, in several functionals alike. The model also assumes that H crowds only H, that bare metal atoms crowd only each other, that a co-reactant's own O, N, halogen, Si, B, Al or Zn species crowd only each other (but for O beside a halide or oxide precursor), and that all the rest crowd each other. In DFT's layers those groups do crowd each other. The assumption stands in for a real layer's defects and for reactions on top of it, so the groups' amounts can add up to more than a real face holds. One further run has a single group."}, "checks_against_measurements": ["This model missed our pass mark against published processes (70% of each outcome right, and temperatures within 50 K, better than guessing their median and 75% in order). So did an earlier version, whose cases guided its changes. It ran at its own doses, on flat faces, and is fitted to no case, but wasn't built blind to any. Growth counted, self-limited or not, at any temperature that the paper tried, unless one foreign solid stayed favoured. The figures are rev-vdW-DF2's. Its new cases are too few for a pass. Of 6 processes that grew the metal, it grew it in 3, but all of those are just old cases with one more dose. In 6 that grew an oxide or a nitride, it grew no metal, but nothing else either. For 7 precursors, its temperatures of decomposition were a mean 219 K from the published ones (42% of the absolute temperature; +162 K with its sign), or 120 K (23%; +40 K) if their carbon can become graphite, against 85 K for guessing their median. Many of the published ones are only upper bounds, and one is disputed. On the old cases, which are no test of the changes, it grew the metal in 19 of the 24 that did (RPBE in 4, and rev-vdW-DF2 in 2 if every adsorbate crowds every other), and wrongly in 3 of the 11 that didn't. It was off by 78 K (16%; +58 K) in 18 lowest reported temperatures of growth, against 47 K for guessing, and by 267 K (50%; +255 K) in 8 of decomposition, or 126 K (24%; +37 K) with graphite, against 86 K. Temperatures outside 50 to 650 °C count as those ends, and without graphite 9 of the 15 precursors didn't decompose below 650 °C. Most of the processes that grew the metal burn the ligands of Ru, Rh or Ir, and none confirms the model's growth from a chloride, or of a silicide or an aluminide.", "The model also missed our pass mark on published processes for Co, Cu, Ni, Pt, W and four nitrides, with no silicide or aluminide among them. They were listed beforehand, but the model was then changed after runs on closely related cycles, and a few weren't calculated. In rev-vdW-DF2 it grew the metal in 13 of 15 that did (7 if every adsorbate crowds every other, and 4 in RPBE), though two of those were only a Cu precursor's own decomposition. The count stayed at 13 until more of nitrogen's steps were added, which made it 14, but that came after these results had been seen, so the gain is no test. It grew the metal in just 2 of 12 more that had been set aside as poorer tests. It grew a conducting nitride in 2 of 10 that did, and only from 450 °C. Of 28 that gave an oxide, another nitride or nothing, it wrongly grew the conductor in 11 (4 with that crowding), and nothing in 14. With O₂ or O₃ as the only co-reactant, all 12 processes of Co, Cu, Ni and W really gave oxides, but it gave the metal in 7. It was off by a mean 122 K (23% of the absolute temperature; +89 K with its sign) in 11 lowest reported temperatures of growth, most of all on the nitrides, against 79 K for guessing their median. In 11 temperatures of decomposition, many only bounds and none on Cu or Ni, it was off by 264 K (51%; +264 K), or 135 K (26%; +84 K) with graphite, against 66 K. Those figures count as 650 °C the 2 that didn't grow below that, and the 7 that didn't decompose (1 with graphite).", "Against the tabulated enthalpies of 26 whole reactions of 12 precursors (halides, carbonyls and RuO₄), for each molecule of precursor, the mean absolute error was 1.57 eV (47% of the mean size) in rev-vdW-DF2, 1.59 (47%) in r²SCAN+rVV10, 1.94 (57%) in optB88-vdW and 1.76 (52%) in RPBE. Every one was too far uphill in every method, so the methods' spread doesn't show this error. VASP repeated three of them in all but RPBE, and was a further 0.05 to 0.36 eV uphill (2% to 13% of the error). In rev-vdW-DF2, 93 differences between them of over 0.3 eV (5.1 on average) were 15% off, and 95% had the right sign. So rev-vdW-DF2 missed our pass mark (0.5 eV and 15%). For 3 that burn two precursors' ligands, the mean absolute error was 5.53 eV (8.9% of the mean size) in rev-vdW-DF2, 4.46 (7.1%) in r²SCAN+rVV10, 5.67 (9.1%) in optB88-vdW and 4.88 (7.8%) in RPBE. So rev-vdW-DF2 missed our pass mark (the same).", "Against 15 barriers of small molecules on Ru, Rh, Ir and NiAl, derived from measurements (three are those of functionals that match molecular beams, one of them RPBE), the mean absolute error was 0.41 eV (46% of the mean size) in rev-vdW-DF2, 0.50 (55%) in r²SCAN+rVV10, 0.35 (39%) in optB88-vdW and 0.16 (18%) in RPBE. On average rev-vdW-DF2 put the 7 from the gas 0.56 eV (77%) too low, the 5 splittings on the surface 0.29 eV (31%) too low and the 3 recombinations 0.28 eV (22%) too high. In rev-vdW-DF2, 29 differences between them of over 0.2 eV (0.87 on average) were 58% off, and 86% had the right sign. So rev-vdW-DF2 missed our pass mark (0.2 eV and 25%, with differences under 50% off and 85% right in sign). RPBE met it. Trends between faces are barely tested. No measured case had a halogen, a precursor or a large ligand, or was on Mo or a silicide.", "Against 9 binding energies of H, O and small molecules on Ru, Rh and Ir, derived from measurements, the mean absolute error was 0.33 eV (29% of the mean size) in rev-vdW-DF2, 0.49 (43%) in r²SCAN+rVV10, 0.33 (29%) in optB88-vdW and 0.29 (25%) in RPBE. In rev-vdW-DF2, all of them were too strong. RPBE's error is mostly that of NH₃ and two alkanes, which it binds too weakly or not at all. In rev-vdW-DF2, 7 differences between them of over 0.2 eV (0.61 on average) were 25% off, and 100% had the right sign. So rev-vdW-DF2 missed our pass mark (0.2 eV and 25%, with differences under 50% off and 85% right in sign). Trends between faces are barely tested. No measured case had a halogen, a precursor or a large ligand, or was on Mo or a compound."], "this_network": {"fragments": 11, "steps": {"with a saddle": 9, "with an estimated top": 1, "dropped, since a fragment of theirs falls apart by itself": 1}, "layers": 4}, "how_steps_are_given": "Each functional's list is the reaction energy and the barrier (electronic, in eV), and log10 of the rate constant per second at 200, 300 and 400 °C. All are for the bare face, and count from reactants that lie apart, so crowding changes them. A rate is the constant times each reactant's coverage, and a landing's is for one site at its dose's pressure. The bonds and the prefactor are rev-vdW-DF2's, and the prefactor goes with the electronic barrier at 300 °C. The lists of fastest steps rank only scissions, chosen transfers and desorption, and not additions or most other reverse steps, which may be faster.", "cycle": {"simulation": "rev-vdW-DF2's at 400 °C", "outcome": "self-limited growth, with solid Cu2O favoured", "its last cycle's balance for each Cu atom, to two figures, without traces but with side reactions, which an endless supply of gas can make huge": "0.17 [CuCl]3(g) + 0.5 CuCl(g) + 0.5 H2O(g) → Cu(s) + 0.25 O2(g) + HCl(g)", "route": "One closed route along that cycle's net flows, for one unit of Cu. Others run beside it, so its net reaction needn't be the balance.", "net": {"reaction": "1/3 [CuCl]3(g) + 1/2 H2O(g) → Cu(s) + 1/4 O2(g) + HCl(g)", "electronic energy, and free energy at 200, 300 and 400 °C with each gas at 1 bar, in eV": {"rev-vdW-DF2": [0.98, 0.7, 0.66, 0.62], "r²SCAN+rVV10": [0.9, 0.62, 0.58, 0.54], "optB88-vdW": [1.02, 0.74, 0.7, 0.66], "RPBE": [1.17, 0.89, 0.85, 0.81]}, "agreement": "The functionals agree on the sign at 300 °C, where they differ by up to 0.27 eV, or 39% of its mean size.", "by_other_methods": {"about": "Enthalpy at 298 K, partly from measurement. The gases and the solid's free atoms are in each method, in Gaussians, with rev-vdW-DF2's vibrations. The atoms condense by their elements' measured enthalpies of sublimation (CRC Handbook, 2000), and a compound forms from its elements in rev-vdW-DF2. It has no spin–orbit coupling, whose lowering of a heavy atom would put deposition further downhill. No rate or simulation uses it. Against the tabulated enthalpies of 12 reductions of gaseous halides and oxides by H₂, the mean absolute error was 0.46 eV (20% of the mean size) in ωB97M-V, 0.55 (23%) in ωB97M(2) and 0.35 (15%) in CCSD(T). So ωB97M-V missed our pass mark (0.5 eV and 15%). On the 26 reactions by which the slabs' methods were checked, the mean absolute error was 0.72 eV (21% of the mean size) in ωB97M-V, 0.85 (25%) in ωB97M(2) and 0.32 (9.4%) in CCSD(T). On the 3 that burn ligands, the mean absolute error was 1.68 eV (2.7% of the mean size) in ωB97M-V, 1.68 (2.7%) in ωB97M(2) and 0.32 (2.1%) in CCSD(T) (on the 1 that gave a value). No scored case had Rh or Ir.", "enthalpy_at_25_°C_eV": {"CCSD(T)": 1.36, "ωB97M-V": 1.18, "ωB97M(2)": 1.34}}}, "doses": [{"dose": "[CuCl]3", "sum": "1/3 [CuCl]3(g) → Cu(s) + Cl*", "steps": [{"step": "[CuCl]3(g) → 3 CuCl*", "times": "1/3", "rev-vdW-DF2": [-1.77, 0.0, 2.9, 3.3, 3.4], "r²SCAN+rVV10": [-2.42, 0.0, 2.6, 3.0, 3.3], "optB88-vdW": [-1.87, 0.0, 2.8, 3.2, 3.4], "RPBE": [-0.22, 0.0, 2.0, 2.0, 2.0]}, {"step": "CuCl* → Cu* + Cl*", "rev-vdW-DF2": [0.05, 0.18, 10.5, 10.8, 11.1], "r²SCAN+rVV10": [0.04, 0.18, 10.4, 10.8, 11.0], "optB88-vdW": [0.07, 0.19, 10.4, 10.8, 11.0], "RPBE": [0.14, 0.25, 9.7, 10.2, 10.5], "bonds_at_the_saddle": "Cu–Cl 3.08 Å", "log10_prefactor": 12.4}, {"step": "Cu* → Cu(s)", "reaction_energy_eV": {"rev-vdW-DF2": -0.81, "r²SCAN+rVV10": -0.97, "optB88-vdW": -0.76, "RPBE": -0.7}}]}, {"dose": "H2O", "sum": "1/2 H2O(g) + Cl* → 1/4 O2(g) + HCl(g)", "steps": [{"step": "H2O(g) → H2O*", "times": "1/2", "rev-vdW-DF2": [-0.31, 0.0, 5.3, 5.2, 5.2], "r²SCAN+rVV10": [-0.44, 0.0, 5.3, 5.2, 5.2], "optB88-vdW": [-0.32, 0.0, 5.3, 5.2, 5.2], "RPBE": [0.04, 0.04, 2.9, 3.2, 3.5]}, {"step": "O2* → O2(g)", "times": "1/4", "rev-vdW-DF2": [0.99, 0.99, 6.3, 8.0, 9.2], "r²SCAN+rVV10": [1.16, 1.16, 4.5, 6.6, 8.0], "optB88-vdW": [1.06, 1.06, 5.6, 7.4, 8.7], "RPBE": [0.18, 0.18, 13.0, 13.1, 13.1], "log10_prefactor": 16.8}, {"step": "H2O* + O* → 2 OH*", "times": "1/2", "rev-vdW-DF2": [-0.55, 0.0, 13.0, 12.9, 12.7], "r²SCAN+rVV10": [-0.78, 0.0, 13.0, 13.1, 13.0], "optB88-vdW": [-0.56, 0.0, 13.0, 12.9, 12.6], "RPBE": [-0.26, 0.08, 11.7, 11.7, 11.6], "bonds_at_the_saddle": "O–H 1.38 Å, H–O 1.11 Å", "log10_prefactor": 12.9}, {"step": "Cl* + OH* → HCl* + O*", "rev-vdW-DF2": [1.69, 1.69, -3.1, -0.1, 2.0], "r²SCAN+rVV10": [2.01, 2.01, -6.1, -2.5, -0.1], "optB88-vdW": [1.66, 1.66, -2.7, 0.2, 2.3], "RPBE": [1.33, 1.45, -0.7, 1.9, 3.7], "bonds_at_the_saddle": "Cl–H 1.30 Å, H–O 3.92 Å", "log10_prefactor": 14.8}, {"step": "HCl* → HCl(g)", "rev-vdW-DF2": [0.19, 0.19, 11.7, 11.9, 12.0], "r²SCAN+rVV10": [0.25, 0.25, 11.0, 11.4, 11.6], "optB88-vdW": [0.22, 0.22, 11.3, 11.6, 11.8], "RPBE": [-0.05, 0.0, 13.0, 13.1, 13.1], "log10_prefactor": 13.5}, {"step": "2 O* → O2*", "times": "1/4", "rev-vdW-DF2": [2.51, 2.6, -13.6, -8.8, -5.4], "r²SCAN+rVV10": [2.81, 2.93, -17.1, -11.7, -7.9], "optB88-vdW": [2.51, 2.59, -13.5, -8.7, -5.3], "RPBE": [2.35, 2.48, -12.4, -7.8, -4.5], "bonds_at_the_saddle": "O–O 1.74 Å", "log10_prefactor": 14.1}]}]}, "competing_reactions": {"fastest_steps_of_each_reactant_and_ligand": {"CuCl*": [{"step": "CuCl* → Cu* + Cl*", "values": "as above"}, {"step": "CuCl* + H* → Cu* + HCl*", "note": "Its top isn't a converged saddle, but is held where a learned potential's was.", "rev-vdW-DF2": [1.18, 1.18, 1.7, 4.0, 5.6], "r²SCAN+rVV10": [1.54, 1.54, -1.8, 1.1, 3.2], "optB88-vdW": [1.15, 1.16, 2.0, 4.2, 5.8], "RPBE": [0.9, 1.0, 3.7, 5.6, 7.0], "log10_prefactor": 14.4}, {"step": "CuCl* → CuCl(g)", "rev-vdW-DF2": [2.44, 2.44, -9.7, -5.3, -2.2], "r²SCAN+rVV10": [2.93, 2.93, -14.9, -9.6, -5.9], "optB88-vdW": [2.47, 2.47, -9.9, -5.5, -2.4], "RPBE": [1.69, 1.69, -1.7, 1.3, 3.4], "log10_prefactor": 16.2}], "H2O*": [{"step": "H2O* + O* → 2 OH*", "values": "as above"}, {"step": "H2O* → H2O(g)", "rev-vdW-DF2": [0.31, 0.31, 11.7, 12.1, 12.3], "r²SCAN+rVV10": [0.44, 0.44, 10.2, 10.8, 11.3], "optB88-vdW": [0.32, 0.32, 11.5, 11.9, 12.2], "RPBE": [-0.04, 0.0, 13.0, 13.1, 13.1], "log10_prefactor": 14.8}, {"step": "H2O* + Cl* → HCl* + OH*", "rev-vdW-DF2": [1.13, 1.14, 1.5, 3.5, 4.8], "r²SCAN+rVV10": [1.23, 1.23, 0.6, 2.7, 4.2], "optB88-vdW": [1.1, 1.1, 2.0, 3.8, 5.2], "RPBE": [1.07, 1.11, 1.9, 3.7, 5.1], "bonds_at_the_saddle": "O–H 2.22 Å, H–Cl 1.31 Å", "log10_prefactor": 13.5}]}, "the_precursor_alone": {"about": "One dose and purge of the precursor on the clean face at 400 °C, in rev-vdW-DF2's simulation.", "gases_given_off_less_taken_up_per_nm2": {"[CuCl]3(g)": -1.6, "[CuCl]4(g)": -0.59, "CuCl(g)": -0.21}, "left_on_each_nm2": {"Cl*": 7.4}, "one_of_its_routes": "[CuCl]3(g) → 3 Cu(s) + 3 Cl*", "steps": [{"step": "[CuCl]3(g) → 3 CuCl*", "values": "as above"}, {"step": "CuCl* → Cu* + Cl*", "times": "3", "values": "as above"}, {"step": "Cu* → Cu(s)", "times": "3", "values": "as above"}]}, "by_thermodynamics": {"about": "Each reactant's most favourable overall reaction by itself or with the film, whatever its rate, among the calculated solids and this network's gases, by rev-vdW-DF2's free energy at 300 °C.", "[CuCl]3": {"reaction": "[CuCl]4(g) → 4 CuCl(s)", "electronic energy, and free energy at 200, 300 and 400 °C with each gas at 1 bar, in eV": {"rev-vdW-DF2": [-1.08, -0.29, -0.14, 0.01], "r²SCAN+rVV10": [-1.72, -0.92, -0.77, -0.62], "optB88-vdW": [-1.43, -0.63, -0.48, -0.33], "RPBE": [1.23, 2.03, 2.17, 2.32]}, "agreement": "The functionals disagree on the sign at 300 °C, where they differ by up to 2.94 eV, or 330% of its mean size."}, "H2O": "none"}, "decomposition_in_the_gas": {"method": "Single points in Gaussian bases in our DFT code, on PBE0-D3(BJ) structures, for the single steps that a search with the learned potential OrbMol-v2 found likeliest. Saddles have transition-state theory's rates, and bonds that break without one a ceiling, from rejoining at every collision. The rates are for 10 Pa of the vapour in 100 Pa of N2, and are forward ones alone, so less is lost where the products rejoin. Surfaces, chains and routes of several steps aren't counted, and can be far faster. Against 5 measured rates of silanes' and aluminium alkyls' eliminations at high pressure, the rates were off by a mean factor of 18.1 in ωB97M-V, 19.8 in PBE0-D3(BJ) and 86.0 in r²SCAN-D4. As free-energy barriers, in ωB97M-V, 8 differences between them of over 0.2 eV (0.68 on average) were 29% off, and 100% had the right sign. So ωB97M-V missed our pass mark (tenfold, with differences under 50% off and 85% right in sign). No transition metal's rate was checked, nor the slowing at low pressure. These rates aren't in the simulation.", "[CuCl]3": {"fastest_at_400_°C": "CuCl → Cu + Cl", "doubts": ["These are the rates of the route through single CuCl alone, and neither the vapour's rate nor a ceiling on it: at 300 °C it's mostly oligomers, which may decompose far faster by themselves."], "log10 of the calculated channels' forward rate per second at 200, 300 and 400 °C": {"ωB97M-V": [-45.8, -35.2, -27.9], "PBE0-D3(BJ)": [-34.2, -27.0], "r²SCAN-D4": [-48.6, -37.5, -29.8], "ωB97M(2)": [-47.5, -36.6, -29.0]}, "notes_on_the_results": {"doubts": ["The splitting of Cu2Cl2 or Cu3Cl3 or Cu4Cl4 isn't counted as decomposition. In ωB97M-V, under 0.1% of the formula units in 10 Pa are single CuCl at 100 °C, and under 0.1% at 400 °C. The total lacks their reactions with each other, and the oligomers' own channels."]}}, "H2O": {"fastest_at_400_°C": "H2O → OH + H", "log10 of a ceiling on the calculated channels' forward rate per second at 200, 300 and 400 °C": {"ωB97M-V": [-45.4, -36.0, -29.4], "PBE0-D3(BJ)": [-44.1, -35.0, -28.5], "r²SCAN-D4": [-44.1, -34.9, -28.5], "ωB97M(2)": [-45.7, -36.3, -29.6], "CCSD(T)": [-45.7, -36.3, -29.6]}}}}, "simulated_growth": {"about": "Simulated every 25 °C. Growth is the metal's atoms a nm² in the last cycle, and counts from 0.15. It's unlimited, as in chemical vapour deposition, if it's over 30 or if a dose of the precursor by itself still deposits over a quarter as much after 200 to 1,900 s of it, on the shared steps, which lack any traps or routes that this cycle's add. That deposit may then still be changing, by tenfold or more. What one reactant deposits otherwise is named at about that share, and etching is a net loss of the metal. Such rates assume an endless supply of gas. Self-limited growth needn't be saturated, since the cycle may clear the residues that stop a reactant by itself. A window is where growth is self-limited, the metal's share of the deposit is within 9 at.% of the film's, the precursor doesn't go on depositing with its residues, and no foreign solid is named. One is named only if it's favoured at the end of every dose (in unlimited growth, of the precursor's), among the elements and the incomplete set of compounds, nearly all binary, that were calculated. The face also has to hold over one atom a nm² of each of its foreign elements, even if only in whole ligands, so a solid may be favoured within a window too. Of several, the one that gains most for each of its atoms is named, though another may be more stable. All four functionals put every checked deposition from a halide, a carbonyl or RuO4 too far uphill, by about half of its enthalpy's mean size, so a lack of growth, or etching, may be false even where they agree.", "doubt": "For this halide the functionals may err downhill. rev-vdW-DF2's enthalpy of 1/4 [CuCl]4(g) → Cu(s) + 1/2 Cl2(g) at 25 °C is 0.72 eV, 28% under ωB97M-V's 1.00 (which uses the metal's measured sublimation), and optB88-vdW's is near it. So their growth, above all by the precursor alone, may be false or begin too cold. In rev-vdW-DF2 CuCl's dose is over 10,000 times its vapour pressure at 50 °C, so it would probably just condense there. The model doesn't let it, so any growth there may be false. Near or below the simulated amounts of O*, DFT's layers rebuild the face or react, so their saturation is unsure, and a real face may go on reacting.", "rev-vdW-DF2": {"outcomes": {"50 to 275 °C": "no growth of Cu", "300 to 350 °C": "no growth of Cu, with solid Cu2O favoured", "375 to 450 °C": "self-limited growth, with solid Cu2O favoured", "475 to 550 °C": "self-limited growth", "575 to 650 °C": "unlimited growth"}, "°C": [100, 150, 200, 250, 300, 350, 400], "Cu in a cycle": [0, 0, 0, 0, 0.039, 0.039, 0.45], "Cu from the precursor alone": [0, 0, 0, 0, 0, 0, 0.013], "still_changing_in_the_last_cycle": "325 °C", "earlier_cycles_that_did_grow_where_the_last_doesn't,_if_ten_or_more": {"350 °C": 21}, "at_350_°C_where_the_cycles_give_no_growth": {"left_on_each_nm2": {"O*": 6.8, "Cl*": 0.13}, "most_limiting_step": "CuCl(g) → CuCl*, in the dose and purge of [CuCl]3. Its barrier on the bare face is 0.00 eV. Made ten times faster both ways, it raises the growth a few cycles later from 0.039 to 0.18, the most of 5 tried that pile up no residue. Over the last 20 of 200 more cycles the mean growth is 0.18 with that haste, and 0.039 without."}}, "r²SCAN+rVV10": {"outcomes": {"50 to 325 °C": "no growth of Cu", "350 to 400 °C": "no growth of Cu, with solid CuO favoured", "425 to 500 °C": "self-limited growth, with solid CuO favoured", "525 to 575 °C": "self-limited growth", "600 to 650 °C": "unlimited growth"}, "°C": [100, 150, 200, 250, 300, 350, 400], "Cu in a cycle": [0, 0, 0, 0, 0, 0.032, 0.053], "Cu from the precursor alone": [0, 0, 0, 0, 0, 0, 0], "still_changing_in_the_last_cycle": "375 °C", "earlier_cycles_that_did_grow_where_the_last_doesn't,_if_ten_or_more": {"400 °C": 24}, "at_400_°C_where_the_cycles_give_no_growth": {"left_on_each_nm2": {"O*": 7.0, "Cl*": 0.32}, "most_limiting_step": "None was confirmed. Making [CuCl]3(g) → 3 CuCl* ten times faster both ways raises the growth a few cycles later from 0.052 to 0.11, the most of 5 tried that pile up no residue, but that gain fades. Over the last 20 of 200 more cycles the mean growth is 0.075 with that haste, and 0.051 without. No other step was followed so long."}}, "optB88-vdW": {"outcomes": {"50 to 250 °C": "no growth of Cu", "275 to 375 °C": "no growth of Cu, with solid Cu2O favoured", "400 to 475 °C": "self-limited growth, with solid Cu2O favoured", "500 to 600 °C": "self-limited growth", "625 to 650 °C": "unlimited growth"}, "°C": [100, 150, 200, 250, 300, 350, 400], "Cu in a cycle": [0, 0, 0, 0, 0.038, 0.028, 0.41], "Cu from the precursor alone": [0, 0, 0, 0, 0, 0, 0], "still_changing_in_the_last_cycle": "300 to 325 °C", "earlier_cycles_that_did_grow_where_the_last_doesn't,_if_ten_or_more": {"325 °C": 24, "350 °C": 17, "375 °C": 13}, "at_375_°C_where_the_cycles_give_no_growth": {"left_on_each_nm2": {"O*": 7.3, "Cl*": 0.056}, "most_limiting_step": "CuCl(g) → CuCl*, in the dose and purge of [CuCl]3. Its barrier on the bare face is 0.00 eV. Made ten times faster both ways, it raises the growth a few cycles later from 0.11 to 0.55, the most of 6 tried that pile up no residue. Over the last 20 of 200 more cycles the mean growth is 0.55 with that haste, and 0.11 without."}}, "RPBE": {"outcomes": {"50 to 650 °C": "no growth of Cu"}, "°C": [100, 150, 200, 250, 300, 350, 400], "Cu in a cycle": [0, 0, 0, 0, 0, 0.033, 0], "Cu from the precursor alone": [0, 0, 0, -0.013, 0, 0, 0], "still_changing_in_the_last_cycle": "300 to 350 °C", "at_400_°C_where_the_cycles_give_no_growth": {"left_on_each_nm2": {"O*": 0.053}, "most_limiting_step": "Cl* + H* → HCl*, in the dose and purge of H2O. Its barrier on the bare face is 1.20 eV. Made ten times faster both ways, it raises the growth a few cycles later from 0.00088 to 0.0038, the most of 6 tried that pile up no residue. Over the last 20 of 200 more cycles the mean growth is 0.0027 with that haste, and 0.00084 without."}}, "rev-vdW-DF2, if every adsorbate crowds every other": {"50 to 275 °C": "no growth of Cu", "300 to 350 °C": "no growth of Cu, with solid Cu2O favoured", "375 to 450 °C": "self-limited growth, with solid Cu2O favoured", "475 to 550 °C": "self-limited growth", "575 to 650 °C": "unlimited growth"}, "rev-vdW-DF2, if a metal atom can join or leave the film with one halogen, as at a kink": {"50 to 275 °C": "no growth of Cu", "300 to 350 °C": "no growth of Cu, with solid Cu2O favoured", "375 to 450 °C": "self-limited growth, with solid Cu2O favoured", "475 to 550 °C": "self-limited growth", "575 to 650 °C": "unlimited growth"}}, "one_simulated_cycle": {"about": "Cycle 25 of rev-vdW-DF2's simulation at 400 °C, on each nm². Only the largest amounts are given.", "doses": [{"dose": "[CuCl]3", "gases_given_off_less_taken_up": {"CuCl(g)": -0.22, "[CuCl]3(g)": -0.075, "O2(g)": 0.06}, "left_after_its_purge": {"O*": 6.3, "Cl*": 0.6}}, {"dose": "H2O", "gases_given_off_less_taken_up": {"HCl(g)": 0.45, "H2O(g)": -0.23, "O2(g)": 0.052}, "left_after_its_purge": {"O*": 6.5, "Cl*": 0.15}}]}, "simulated_window_up_to_400_°C": {"rev-vdW-DF2": "none", "r²SCAN+rVV10": "none", "optB88-vdW": "none", "RPBE": "none", "agreement": "No functional has one.", "rev-vdW-DF2, if every adsorbate crowds every other": "none", "rev-vdW-DF2, if a metal atom can join or leave the film with one halogen, as at a kink": "none", "self-limited growth, without the window's other conditions": {"rev-vdW-DF2": "375 to 400 °C", "r²SCAN+rVV10": "none", "optB88-vdW": "400 °C", "RPBE": "none"}}}